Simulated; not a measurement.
{"formula": "SmAgPb", "space_group": "P6_3mc", "property": "Seebeck coefficient against doping and temperature", "of": {"carriers": "electrons"}, "method": {"name": "Boltzmann equation at a constant relaxation time, on HSE06's bands without spin–orbit coupling, as our own script fitted them to its levels and r²SCAN's", "program": "Our DFT code and BoltzTraP2 26.3.1", "known_error": "In our tests on five undoped semimetals at 300 K, it had the wrong sign in two, and missed the measured coefficients by 8 to 79 μV/K, while it gave another, Fe₂VAl, a false gap of about 1 eV. In later tests with our DFT code on ScAs and WSi₂, whose bands overlap by over 1 eV, it had the right signs, and missed their small coefficients by up to 7 μV/K. Our only test on a doped crystal whose bands overlap by over 0.1 eV in r²SCAN was Cu₃SbSe₄, which is really a semiconductor, and there it missed measured coefficients by up to 370 μV/K. Those tests were with spin–orbit coupling."}, "notes": ["Each mass is that of one parabolic band with as many electrons and the same conductivity or Seebeck coefficient. Those are of the electrons alone, and count the undoped crystal's own among them.", "The values without an axis are for grains of all orientations side by side.", "While one sign of carrier conducts, the coefficient depends on how the relaxation time changes with energy, and not on its length. The second set of values has scattering in proportion to the density of states, which in doped crystals missed measurements by more, nearly always falling short, and sometimes had the wrong sign. Among undoped semimetals it had the measured sign in CoSi, NbP, NbAs, TaAs and ScAs, but on r²SCAN's bands not in Fe₂VAl.", "Doping only moves the Fermi level in the static crystal's bands, which is crude at 10²¹ per cm³. Phonon drag and polarons are left out, and whether the crystal can be so doped or so heated isn't calculated.", "The remaining notes are on the crystal's structure and ground state.", "Sm is calculated as trivalent, with its 4f electrons held in the core, so their moment and levels are left out. Its PAW file is pslibrary's, regenerated with an added f projector that was set by agreement with VASP.", "The ground state's values with spin–orbit coupling are our DFT code's without it, plus the changes that VASP finds in r²SCAN, since our DFT code can't add it with our PAW files that hold 4f electrons in the core."], "caution": "Some of these results are doubtful; see the notes after them.", "structure": {"cell": {"a": 4.818, "c": 7.634}, "sites": [["Sm", "2a", 0, 0, 0], ["Ag", "2b", "1/3", "2/3", 0.1863], ["Pb", "2b", "1/3", "2/3", 0.7814]], "relaxed_in": "r²SCAN", "starting_structure": "a calculated one from the Materials Project"}, "values": {"net_doping_per_cm3": [1e+18, 1e+19, 1e+20, 1e+21], "seebeck_coefficient_microvolt_per_K": {"300 K": [-14, -14, -15, -15], "600 K": [-24, -24, -25, -28], "900 K": [-28, -28, -31, -38]}, "seebeck_coefficient_with_scattering_by_density_of_states_microvolt_per_K": {"300 K": [15, 15, 13, 17], "600 K": [40, 40, 37, 28], "900 K": [47, 47, 48, 41]}, "seebeck_coefficient_by_axis_microvolt_per_K": {"a": {"300 K": [-13, -13, -13, -11], "600 K": [-21, -21, -22, -21], "900 K": [-24, -24, -26, -28]}, "c": {"300 K": [-21, -21, -23, -29], "600 K": [-37, -38, -42, -56], "900 K": [-46, -47, -53, -76]}}, "conductivity_over_relaxation_time_1e18_per_ohm_m_s": {"300 K": [66, 67, 69, 93], "600 K": [67, 67, 69, 92], "900 K": [68, 68, 70, 91]}, "conductivity_over_relaxation_time_by_axis_1e18_per_ohm_m_s": {"a": {"300 K": [83, 84, 87, 110], "600 K": [83, 83, 86, 110], "900 K": [83, 84, 86, 110]}, "c": {"300 K": [32, 33, 35, 58], "600 K": [34, 34, 36, 59], "900 K": [36, 36, 38, 60]}}, "undoped_seebeck_coefficient_microvolt_per_K": {"300 K": -14, "600 K": -24, "900 K": -28}, "undoped_seebeck_coefficient_with_scattering_by_density_of_states_microvolt_per_K": {"300 K": 15, "600 K": 40, "900 K": 47}, "undoped_seebeck_coefficient_by_axis_microvolt_per_K": {"a": {"300 K": -13, "600 K": -21, "900 K": -24}, "c": {"300 K": -21, "600 K": -37, "900 K": -46}}, "undoped_conductivity_over_relaxation_time_1e18_per_ohm_m_s": {"300 K": 66, "600 K": 67, "900 K": 68}, "undoped_conductivity_over_relaxation_time_by_axis_1e18_per_ohm_m_s": {"a": {"300 K": 83, "600 K": 83, "900 K": 83}, "c": {"300 K": 32, "600 K": 34, "900 K": 36}}, "undoped_carriers_of_each_sign_per_cm3": {"300 K": 3e+20, "600 K": 3.2e+20, "900 K": 3.6e+20}, "fermi_level_above_the_conduction_band_bottom_eV": {"300 K": [0.15, 0.15, 0.17, 0.32], "600 K": [0.14, 0.14, 0.16, 0.31], "900 K": [0.12, 0.12, 0.14, 0.29]}, "conductivity_mass_in_electron_masses": {"300 K": [0.37, 0.37, 0.39, 0.53], "600 K": [0.41, 0.41, 0.42, 0.56], "900 K": [0.46, 0.46, 0.48, 0.6]}, "seebeck_mass_in_electron_masses": {"300 K": [0.96, 0.96, 0.97, 1.1], "600 K": [1.0, 1.0, 1.0, 1.1], "900 K": [1.1, 1.1, 1.1, 1.2]}, "highest_power_factor_over_relaxation_time_1e10_W_per_m_K2_s": {"300 K": 2.0, "600 K": 7.5, "900 K": 13}, "doping_at_that_power_factor_per_cm3": {"300 K": 1e+21, "600 K": 1e+21, "900 K": 1e+21}, "seebeck_coefficient_at_that_power_factor_microvolt_per_K": {"300 K": -15, "600 K": -28, "900 K": -38}, "overlap_of_these_bands_eV": 0.86}, "ground_state": {"method": "r²SCAN", "program": "our DFT code", "energy_above_hull_meV_per_atom": 0, "magnetic_order_without_4f_moments": "none"}, "notes_on_the_results": {"notes": ["The bands are r²SCAN's, corrected by a fit to HSE06's own levels at 78 k-points. Near the edges the fit misses a point that is left out of it by about 13 meV, on average.", "The bands have an overlap of 0.86 eV, against an overlap of 0.77 eV in r²SCAN. A narrow gap or an overlap can change much with the method, and these results with it. The 4f electrons of Sm are held in the core. That leaves out their moments, which would scatter the carriers, and their levels, which may lie in the gap and trap them.", "Within 0.3 eV of their bottom, the conduction bands have minima at M (3 valleys). Valleys with a barrier of under 15 meV between them count as one.", "These bands leave out spin–orbit coupling, which our DFT code can't give with the PAW files that we made to hold 4f in the core. It would change the coefficient wherever it splits or moves a band's edge. In VASP's r²SCAN, the bands have an overlap of 0.78 eV with it, and an overlap of 0.76 eV without.", "BoltzTraP2 interpolated the bands from 667 k-points that symmetry leaves distinct, and misses further points in and around the overlap by about 2 meV.", "If the real crystal has a gap, even HSE06 may leave it too narrow or closed, since the structure was relaxed without one, which can move the bonds that set it.", "The undoped crystal's own electrons and holes change the coefficient by 10 μV/K or more up to 10²¹ per cm³ at 300 K, up to 10²¹ at 600 K and up to 10²¹ at 900 K, and the second set's often at heavier doping and lower temperature too. Those values hang on the overlap, and on giving electrons and holes the same relaxation time.", "The undoped values hang on the overlap, and the coefficient above all on the assumption that electrons and holes have the same relaxation time. At 300, 600 and 900 K the two sets disagree even in its sign, so the bands alone don't settle it.", "The highest power factor is sought among the dopings of 10¹⁷ to 10²¹ per cm³ that give the coefficient the carriers' own sign, and leave the Fermi level within 0.5 eV of the overlap. At 300, 600 and 900 K it is still rising at one of those limits. At 300, 600 and 900 K its coefficient is under 100 μV/K in size, so the carriers' own conduction of heat would leave a poor thermoelectric.", "The remaining notes are on the crystal's structure and ground state.", "Learned potentials relaxed some other structures of this formula and put them higher, and DFT didn't calculate them, so one may still be lower."]}, "run_times": {"this_property": ["Our DFT code, r²SCAN single point with band energies, 5 runs (6 atoms, 486 k-points): from 21 s (bands at 3 k-points) to 65 s (bands at 179 k-points) on 4 vCPUs (Intel Xeon), summing to 3.1 min.", "Our DFT code, r²SCAN single point with band energies, 2 runs (6 atoms, 486 k-points): 17 s (bands at 248 k-points) and 18 s (bands at 241 k-points) on 16 vCPUs (Intel Xeon).", "Gaussian-process model of a hybrid's correction to the bands, 4 runs: 1 to 2 s each on 4 vCPUs (AMD EPYC), summing to 7 s.", "Our DFT code, HSE06 single point with band energies, 3 runs (6 atoms, 75 k-points, light settings): from 82 s to 3.6 min (both of those: bands at 20 k-points) on 16 vCPUs, summing to 7.8 min.", "BoltzTraP2, band interpolation and Boltzmann transport (6 atoms, 11 bands, 667 irreducible k-points): 26 s on 4 vCPUs (AMD EPYC).", "BoltzTraP2, band interpolation and search for valleys (6 atoms, 11 bands, 667 irreducible k-points): 20 s on 4 vCPUs (AMD EPYC).", "Together these used 2.5 vCPU-hours."]}}